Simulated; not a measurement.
{"formula": "Nd2O3", "space_group": "Ia-3", "property": "elastic stiffness", "method": {"name": "r²SCAN, from the stresses under strains of about 1% with the atoms relaxed, at 0 K", "program": "our DFT code", "known_error": "In our tests of r²SCAN on semiconductors and insulators without moments, the bulk modulus was typically 6% from the measured one (167 crystals), and the shear modulus 4%, mostly too high (57)."}, "notes": ["The constants are the independent ones, in Voigt's notation.", "The first three moduli are a polycrystal's, as Hill's means of Reuss's and Voigt's bounds, and they give the sound speeds and the Debye temperature. The hydrostatic bulk modulus is a single crystal's, in the limit of zero pressure. The minimum conductivity is Cahill's estimate of what vibrations alone would carry in the same solid fully disordered, at high temperature, and isn't the crystal's.", "An elastically stable crystal can still have unstable vibrations.", "With 4f held in the core, any softening from those electrons' order or their response to a strain is left out. In our tests on 19 such crystals of trivalent lanthanides, eight of them elements, the bulk modulus was typically 4% from the measured one.", "The remaining notes are on the crystal's structure and ground state.", "Nd is calculated as trivalent, with its 4f electrons held in the core, so their moment and levels are left out. Its PAW file is pslibrary's, regenerated with an added f projector that was set by agreement with VASP.", "The gap in r²SCAN is usually too narrow, but the 4f levels that are left out, above all Pr's and Tb's, can really lie inside a wide gap, and make the real one narrower still."], "structure": {"cell": {"a": 11.14}, "sites": [["Nd", "8a", 0, 0, 0], ["Nd", "24d", 0.2807, 0, 0.25], ["O", "48e", 0.1004, 0.1406, 0.6286]], "relaxed_in": "r²SCAN", "starting_structure": "a calculated one from the Materials Project"}, "values": {"bulk_modulus_GPa": 133, "shear_modulus_GPa": 52.4, "young_modulus_GPa": 139, "poisson_ratio": 0.33, "elastically_stable": true, "elastic_constants_GPa": {"C11": 189, "C12": 105, "C44": 60.6}, "density_g_per_cm3": 6.47, "hydrostatic_bulk_modulus_GPa": 133, "bulk_modulus_bounds_GPa": [133, 133], "shear_modulus_bounds_GPa": [51.6, 53.3], "universal_anisotropy_index": 0.16, "bulk_over_shear_modulus": 2.53, "young_moduli_along_x_y_z_GPa": [115, 115, 115], "linear_compressibilities_along_x_y_z_per_TPa": [2.51, 2.51, 2.51], "longitudinal_sound_speed_km_per_s": 5.6, "transverse_sound_speed_km_per_s": 2.85, "mean_sound_speed_km_per_s": 3.19, "debye_temperature_K": 368, "minimum_lattice_thermal_conductivity_W_per_m_K": 0.94}, "measured": ["Measured on Nd2O3 (P-3m1): bulk modulus 136 GPa (powder, high-pressure equation of state).", "Measured on Nd2O3 (A-type hexagonal, P-3m1): bulk modulus 135.6 GPa (298 K, EDXRD).", "Measured: density 6.515 g/cm³ (cubic).", "Measured: density 6.63 g/cm³ (bixbyite).", "Measured: density 6490 kg/m³, or 6.49 g/cm³ (cubic)."], "ground_state": {"method": "r²SCAN", "program": "our DFT code", "energy_above_hull_meV_per_atom": 0, "magnetic_order_without_4f_moments": "none"}, "run_times": {"this_property": ["Our DFT code, r²SCAN relaxation in a fixed cell for the elastic constants, 3 runs (40 atoms, 3×3×3 k-mesh): from 12 s (2 steps) to 39 s (4 steps) on 16 vCPUs (AMD EPYC), summing to 83 s."]}}